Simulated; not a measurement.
{"formula": "SrLaAuTe3", "space_group": "Pnma", "property": "lattice thermal conductivity", "of": {"temperature_K": 600}, "method": {"name": "the phonons' Boltzmann equation with three-phonon, four-phonon and isotope scattering, and wave-like tunnelling between branches, on forces from r²SCAN+rVV10", "program": "The DFT code, phono3py 4.13 and FourPhonon 1.3, with our own scripts for the force constants", "known_error": "In our tests near 300 K, some in PBEsol, crystals that were too anharmonic for this method or had imaginary modes came out at 0.3 to 4 times the measured value."}, "notes": ["The crystal is taken as perfectly ordered, and any mixing of its elements on one kind of site, as in a solid solution, would usually lower the conductivity, and greatly if their masses differ widely.", "An element's sites are numbered in the order in which the structure lists them.", "Wavevectors q are in the reciprocal axes of the conventional cell.", "The values leave out spin–orbit coupling.", "The remaining notes are on the crystal's structure and ground state.", "Without spin–orbit coupling, a narrow gap in r²SCAN+rVV10 of a compound of Sb, Te, Hg or Tl can be too wide as well as too narrow.", "With spin–orbit coupling a gap in r²SCAN+rVV10 is usually too narrow, so it needn't be nearer the real one than the gap without."], "caution": "Some of these results are doubtful; see the notes after them.", "structure": {"cell": {"a": 11.733, "b": 4.452, "c": 14.773}, "sites": [["Sr", "4c", 0.2255, 0.25, 0.0085], ["La", "4c", 0.4796, 0.25, 0.245], ["Au", "4c", 0.2572, 0.25, 0.7206], ["Te", "4c", 0.084, 0.25, 0.5965], ["Te", "4c", 0.2326, 0.25, 0.339], ["Te", "4c", 0.4504, 0.25, 0.6071]], "relaxed_in": "r²SCAN+rVV10", "starting_structure": "a calculated one from the Open Quantum Materials Database"}, "values": {"conductivity_W_per_m_K": null}, "ground_state": {"method": "r²SCAN+rVV10", "program": "dft", "energy_above_hull_meV_per_atom": 44, "magnetic_order": "none"}, "notes_on_the_results": {"notes": ["The conductivity isn't settled, since in displacements as large as thermal motion's at 600 K the cubic forces are 34.4% of the harmonic ones, and we trust force constants of the lattice at rest only up to 30%. The fitted force constants give no imaginary phonon.", "Its phonons' widths are on average 24.7% of their frequencies, counting none as over 100%, where we trust this perturbation theory only up to 8%. Without four-phonon scattering, whose calculated rates are unsure once they are so high, the mean width would be 15.4%. The solution itself came to 0.29 W/(m K), as a mean over directions. That and the figures below may be far off, and count as no values. In our tests, crystals that were too anharmonic mostly came out at 0.4 to 0.9 times their measured conductivities, but CuI at 4 times. The force constants were fitted to the forces in 58 randomly displaced supercells, with Born charges found by perturbation theory with r²SCAN.", "By direction, the solution came to 0.28 W/(m K) along a, 0.37 along b and 0.23 along c. These values by direction aren't settled, since the mesh of phonons is too coarse for them.", "The heat capacity is 1.28 MJ/(m³ K). In displacements as large as classical thermal motion's, the cubic forces are 34% of the harmonic ones. The strongest bonds set that figure, which says little of a loosely held atom. Over all the modes, most of which carry little heat, the phonons' widths are on average 24.7% of their frequencies, and would be 15.4% without four-phonon scattering. Four-phonon collisions make 35% of the scattering of those that carry the heat.", "Half of the heat is carried by phonons below 47 cm⁻¹, and nine tenths below 103, in a spectrum that reaches 162. Half is carried by free paths of over 0.78 nm, in modes that hold 4.3% of the heat capacity. Half is carried by phonons that are faster than 1.2 km/s, and half by those that live longer than 0.67 ps. These medians follow whichever modes still carry the heat, so more scattering can raise them.", "By frequency, in steps of 20 cm⁻¹ from zero, the shares of the heat are 29, 15, 22, 15, 8, 4 and 3%, with 4% above 140. By branch, counted from the lowest at each wavevector, the first 6 carry 9, 12, 1, 7, 3 and 2%, and the other 66 together 66%.", "These are the 8 modes with the largest shares of the heat on this mesh of 325 wavevectors, each with its number of equivalent wavevectors, its frequency, speed and lifetime, and their joint share: branch 4 at q = (0, 0, 1/5), ×2, 12 cm⁻¹, 2.4 km/s, 14 ps, 4.2%; branch 2 at q = (1/5, 0, 1/5), ×4, 10 cm⁻¹, 1.3 km/s, 16 ps, 3.4%; branch 4 at q = (1/5, 0, 0), ×2, 16 cm⁻¹, 2.4 km/s, 5.2 ps, 2.1%; branch 1 at q = (0, 0, 1/5), ×2, 6 cm⁻¹, 1.2 km/s, 21 ps, 1.8%; branch 5 at q = (1/5, 0, 1/5), ×4, 19 cm⁻¹, 2.0 km/s, 3.0 ps, 1.4%; branch 1 at q = (0, 1/13, 1/5), ×4, 11 cm⁻¹, 1.5 km/s, 5.0 ps, 1.4%; branch 2 at q = (0, 1/13, 1/5), ×4, 11 cm⁻¹, 1.4 km/s, 6.1 ps, 1.3%; branch 2 at q = (0, 1/13, 0), ×2, 10 cm⁻¹, 1.8 km/s, 5.5 ps, 1.3%. The modes nearest Γ also stand for the longer waves that the mesh misses, so their shares, and those of the lowest frequencies, depend on the mesh. The four-phonon rates are sampled at random, so the lifetime and share of a mode that is scattered mostly that way can be far off.", "It would be 24% higher without four-phonon scattering, the same with one isotope of each element, and the same by relaxation times, which treat every collision as resisting the flow. Tunnelling between modes gives 69% of it, or 0.20 W/(m K), which is left out of the shares of the heat above. Our own correction for the longest sound waves, which phono3py's mesh samples poorly, gives 2% of the conductivity. In grains of 100 nm, whose walls scatter every phonon, it is 0.29 W/(m K), or 100% as much. That includes 0.20 W/(m K) of tunnelling, which was calculated again with the walls' scattering added to the modes' widths. Of the heat in those grains, tunnelling aside, half is carried below 48 cm⁻¹ and nine tenths below 106, and the lowest three branches carry 20%. Tunnelling isn't calculated again for the mean values without four-phonon scattering and with one isotope of each element, but is held at 0.20 W/(m K).", "By the fitted force constants, the lowest optical mode at Γ is 11 cm⁻¹, moving the atoms mostly along b, with 70% of its kinetic energy on Au and 20% on Te; and the lowest mode of the waves that double the cell, at q = (0, 0, 1/2), is 13 cm⁻¹, moving the atoms mostly along a, with 48% of its kinetic energy on Te (18% on Te2 and 17% on Te1), 21% on La, 19% on Au and 12% on Sr. Under 40 cm⁻¹ the fit can be off by tens of cm⁻¹, and can hide a weak instability. A mode can be low because its atoms are heavy, so these shares needn't show which atom is held most loosely.", "At 600 K its phonons are strongly damped. Heat then also shifts their frequencies, which is left out, and can change the value by a third or more.", "A separate calculation of its harmonic spectrum, by frozen waves, found no imaginary mode at its own wavevectors.", "The remaining notes are on the crystal's structure and ground state.", "The ground state's band edges weren't searched for again with spin–orbit coupling, so its gap with that may be too wide."]}, "run_times": {"this_property": ["Drawing of randomly displaced supercells: 2 s on 4 vCPUs (Intel Xeon).", "r²SCAN+rVV10 single point, 62 runs: from 36 s (96 atoms, 2 k-points) to 3.9 min (120 atoms, 2×2×2 k-mesh) on 16 vCPUs, summing to 89 min.", "r²SCAN DFPT permittivity and Born charges with their ground state (24 atoms, 40 k-points, further k-points of its own for the field's response): 7.6 min on 16 vCPUs (Intel Xeon).", "phono3py and FourPhonon, phonon Boltzmann transport with three-phonon scattering and randomly sampled four-phonon processes, after a fit of force constants to given forces (24 atoms, 325 three-phonon q-points): 5.3 min on 16 vCPUs (AMD EPYC).", "Together these used 27 vCPU-hours."]}}